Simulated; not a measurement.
{"material": "NbAu₂ on O-terminated diamond(111)", "family": "contacts to diamond", "design": {"semiconductor": "diamond", "face": "(111)", "contact": "NbAu2", "termination": "O"}, "name": "NbAu₂ on O-terminated diamond(111)", "semiconductor": "diamond", "semiconductor_face": "(111)", "contact": "NbAu2", "contact_structure": "relaxed from COD 1510446", "contact_space_group": "P6/mmm", "spin": "none, so any magnetic order is left out", "terminating_element": "O", "segregated_element": null, "method": "Periodic cells of alternating semiconductor and contact, each with two interfaces and its own orientation of the contact, which takes the strain. The learned potential PET-MAD chose each cell's endings and arrangement. Our DFT code then relaxed all but the semiconductor's middle in r²SCAN (PAW, 480 eV). A barrier joins r²SCAN's Fermi level to the bulk's HSE06 band edges through the electrostatic potential in that middle, with spin–orbit coupling in the valence edge. It and the interface energy are means of the cell's two interfaces. The interface energy is against the bulk semiconductor and the strained contact, whose strain energy is the learned potential's, at the chemical potentials given, which are in the middle of any range that is left free, and against the pure element for any added atoms. That with no reservoir has each cell at the potentials that favour it least, of those that the two crystals allow. A relaxation has settled once its forces are under 0.12 eV/Å and the next step promises under 0.03 eV, or once they are under 0.35 eV/Å and two steps have gained under 0.03 eV.", "check_against_measurements": {"summary": "This method failed its comparison with measurements on such contacts. Against published hole barriers of 38 contacts on bare or terminated diamond, it was 0.62 eV off (root mean square), and 0.31 eV too high on average. The difference between two contacts or terminations was 0.66 eV off, which ties with the 0.67 eV of predicting none. Compounds and interface energies are unchecked. That comparison came before terminated faces were made to keep their order, and a rerun of most of those cases was no better. The calculated gap is 5.30 eV, against a measured 5.47 (as quoted by Baumann and Nemanich, Journal of Applied Physics 83, 2072, 1998). So these values are this method's, and aren't known to be a real contact's.", "properties": {}}, "notes": ["the interface energy includes the added atoms' binding, against their own gas or crystal, so it can be negative", "every interface is clean and at 0 K; the search lets the outer 3 to 4 Å of each crystal mix, which for a reactive metal can take up most or all of the contact, as that may be only 11 Å thick", "the search is short and can miss the lowest arrangement, and the barriers have no image lowering or band bending", "the k-mesh is shifted to leave out the zone's centre, so states at a band's very edge aren't sampled; a negative barrier means that the Fermi level lies in the band, and its size is rough", "VASP supplied the band edges' small steps from the k-mesh to the true extrema, and the spin–orbit shift", "each face has one terminating atom for each of its outer atoms, and the search favoured arrangements that keep that layer on it under the contact"], "electron_barrier_eV": 3.66, "hole_barrier_eV": 1.64, "hse06_band_gap_eV": 5.3, "interface_energy_J_per_m2": -4.0, "interface_energy_with_no_reservoir_J_per_m2": -3.9, "values_are": "means over the cells", "cells_without_a_result": 0, "barrier_standard_error_eV": 0.37, "barrier_standard_error_is": "from the 0.52 eV by which such a contact's cells usually scatter", "chemical_potentials_against_the_elements_eV": {"C": 0.0, "Nb": -0.25, "Au": -0.13}, "cells": [{"contact_face": "(0001)", "contact_strains_percent": [-6.5, -6.5], "area_angstrom2": 32.9, "formula": "C132Au16Nb10O12", "electron_barrier_eV": 3.45, "hole_barrier_eV": 1.84, "interface_energy_J_per_m2": -5.04, "k_mesh": [6, 4, 1], "largest_force_eV_per_angstrom": 0.205, "relaxation_settled": true, "thickest_mixed_layer_angstrom": 0.0, "contact_atoms": 26, "contact_atoms_over_3.6_angstrom_from_the_semiconductors": 22, "structure_from_the_learned_potential": {"lattice_angstrom": [[0.0, 4.361, 0.0], [-7.553, 0.0, 0.0], [1.253, 0.718, 38.238]], "species": ["Nb", "Nb", "Au", "Au", "Au", "Au", "Nb", "Nb", "O", "O", "O", "O", "O", "O", "C", "C", "C", "C", "C", "C", "C", "C", "C", "C", "C", "C", "C", "C", "C", "C", "C", "C", "C", "C", "C", "C", "C", "C", "C", "C", "C", "C", "C", "C", "C", "C", "C", "C", "C", "C", "C", "C", "C", "C", "C", "C", "C", "C", "C", "C", "C", "C", "C", "C", "C", "C", "C", "C", "C", "C", "C", "C", "C", "C", "C", "C", "C", "C", "C", "C", "C", "C", "C", "C", "C", "C", "C", "C", "C", "C", "C", "C", "C", "C", "C", "C", "C", "C", "C", "C", "C", "C", "C", "C", "C", "C", "C", "C", "C", "C", "C", "C", "C", "C", "C", "C", "C", "C", "C", "C", "C", "C", "C", "C", "C", "C", "C", "C", "C", "C", "C", "C", "C", "C", "C", "C", "C", "C", "C", "C", "C", "C", "C", "C", "C", "C", "O", "O", "O", "O", "O", "O", "Nb", "Nb", "Au", "Au", "Au", "Au", "Nb", "Nb", "Au", "Au", "Au", "Au", "Nb", "Nb", "Au", "Au", "Au", "Au"], "cartesian_positions_angstrom": [[-5.038, 1.47, -16.21], [-1.262, 3.65, -16.211], [-3.782, 3.647, -14.797], [-7.558, 1.466, -14.797], [-6.299, 3.647, -14.792], [-2.523, 1.466, -14.792], [-5.042, 1.459, -13.117], [-1.266, 3.638, -13.12], [-1.267, 2.175, -11.932], [-6.311, 2.192, -11.928], [-5.041, 4.356, -11.928], [-2.533, 0.011, -11.932], [-3.769, 2.189, -11.93], [-7.549, 0.006, -11.932], [-6.299, 2.18, -10.528], [-5.036, -0.003, -10.526], [-1.26, 2.179, -10.529], [0.002, 4.361, -10.53], [-2.524, -0.001, -10.532], [-3.778, 2.181, -10.528], [-0.001, 2.907, -10.017], [-1.261, 0.727, -10.018], [-5.039, 2.908, -10.017], [-6.297, 0.725, -10.016], [-2.521, 2.904, -10.015], [-3.778, 0.727, -10.014], [-1.258, 0.724, -8.477], [-0.004, 2.911, -8.476], [-2.524, 2.903, -8.474], [-5.033, 2.908, -8.476], [-6.3, 0.726, -8.476], [-3.78, 0.727, -8.475], [-3.778, 3.637, -7.959], [-5.04, 1.453, -7.963], [-2.519, 1.449, -7.963], [-6.294, 3.632, -7.961], [-1.267, 3.632, -7.96], [-0.002, 1.456, -7.957], [-3.778, 3.633, -6.422], [-1.26, 3.632, -6.422], [-6.298, 3.638, -6.423], [-5.039, 1.454, -6.424], [-2.519, 1.454, -6.424], [-0.0, 1.452, -6.418], [-2.519, -0.001, -5.907], [-5.037, 4.361, -5.906], [-1.26, 2.179, -5.907], [-0.004, 4.36, -5.904], [-6.296, 2.185, -5.908], [-3.78, 2.179, -5.906], [-0.004, 0.005, -4.365], [-1.254, 2.18, -4.366], [-2.519, -0.004, -4.365], [-5.032, 4.362, -4.364], [-3.78, 2.184, -4.364], [-6.295, 2.177, -4.367], [-3.773, 0.73, -3.852], [-5.041, 2.909, -3.848], [-1.264, 0.727, -3.85], [-2.516, 2.903, -3.85], [-6.294, 0.723, -3.851], [-7.551, 2.912, -3.851], [-3.777, 0.727, -2.313], [-5.036, 2.907, -2.313], [-1.259, 0.727, -2.313], [-2.518, 2.907, -2.313], [-6.294, 0.727, -2.313], [-7.553, 2.907, -2.313], [-2.518, 1.454, -1.799], [-3.777, 3.634, -1.799], [0.0, 1.454, -1.799], [-1.259, 3.634, -1.799], [-5.036, 1.454, -1.799], [-6.294, 3.634, -1.799], [-2.518, 1.454, -0.257], [-3.777, 3.634, -0.257], [0.0, 1.454, -0.257], [-1.259, 3.634, -0.257], [-5.036, 1.454, -0.257], [-6.294, 3.634, -0.257], [-1.259, 2.18, 0.257], [-2.518, 4.361, 0.257], [-6.294, 2.18, 0.257], [0.0, 4.361, 0.257], [-3.777, 2.18, 0.257], [-5.036, 4.361, 0.257], [-1.259, 2.18, 1.799], [-2.518, 4.361, 1.799], [-6.294, 2.18, 1.799], [0.0, 4.361, 1.799], [-3.777, 2.18, 1.799], [-5.036, 4.361, 1.799], [0.0, 2.907, 2.313], [-1.259, 0.727, 2.313], [-5.036, 2.907, 2.313], [-6.294, 0.727, 2.313], [-2.518, 2.907, 2.313], [-3.777, 0.727, 2.313], [0.002, 2.907, 3.851], [-1.259, 0.726, 3.851], [-5.035, 2.905, 3.852], [-6.294, 0.728, 3.852], [-2.518, 2.909, 3.849], [-3.774, 0.728, 3.849], [-3.777, 3.636, 4.36], [-7.554, 1.454, 4.363], [-1.258, 3.633, 4.362], [-2.516, 1.456, 4.362], [-5.033, 1.451, 4.365], [-6.293, 3.635, 4.362], [-3.774, 3.634, 5.9], [-2.52, 1.452, 5.902], [-0.0, 1.454, 5.904], [-1.256, 3.633, 5.903], [-5.036, 1.451, 5.906], [-6.294, 3.632, 5.902], [-1.261, 2.179, 6.414], [-2.515, 4.36, 6.417], [-6.294, 2.18, 6.417], [-7.551, 0.0, 6.416], [-5.034, 4.357, 6.416], [-3.777, 2.181, 6.417], [-1.257, 2.181, 7.952], [-2.518, 4.354, 7.956], [-6.294, 2.176, 7.956], [-7.558, 4.359, 7.955], [-5.035, 4.36, 7.955], [-3.782, 2.176, 7.956], [0.002, 2.906, 8.468], [-3.774, 0.723, 8.468], [-2.521, 2.9, 8.468], [-1.262, 0.728, 8.468], [-6.297, 0.721, 8.467], [-5.038, 2.907, 8.47], [-0.0, 2.904, 10.008], [-3.778, 0.722, 10.008], [-2.519, 2.905, 10.008], [-1.26, 0.724, 10.008], [-6.293, 0.725, 10.007], [-5.041, 2.903, 10.009], [-2.517, 1.449, 10.518], [-1.262, 3.63, 10.518], [-5.038, 1.449, 10.521], [-3.781, 3.632, 10.518], [-7.553, 1.453, 10.519], [-6.294, 3.631, 10.52], [-2.513, 1.45, 11.919], [-1.267, 3.632, 11.92], [0.0, 1.459, 11.92], [-5.043, 1.451, 11.922], [-3.774, 3.639, 11.919], [-6.289, 3.63, 11.921], [-3.778, 2.178, 13.114], [-0.002, 4.359, 13.113], [-6.299, 2.184, 14.788], [-2.523, 0.003, 14.788], [-5.04, 0.003, 14.792], [-1.264, 2.184, 14.792], [-3.782, 2.187, 16.207], [-0.006, 0.007, 16.207], [-6.3, 2.184, 17.677], [-2.523, 0.004, 17.677], [-1.265, 2.184, 17.684], [-5.041, 0.004, 17.684], [-0.006, 0.009, 19.117], [-3.783, 2.189, 19.117], [-6.301, 2.185, 20.549], [-2.525, 0.005, 20.549], [-1.266, 2.185, 20.556], [-5.043, 0.005, 20.556]]}, "structure_relaxed_in_r2scan": {"lattice_angstrom": [[0.0, 4.361, 0.0], [-7.553, 0.0, 0.0], [1.261, 0.729, 38.511]], "species": ["Nb", "Nb", "Au", "Au", "Au", "Au", "Nb", "Nb", "O", "O", "O", "O", "O", "O", "C", "C", "C", "C", "C", "C", "C", "C", "C", "C", "C", "C", "C", "C", "C", "C", "C", "C", "C", "C", "C", "C", "C", "C", "C", "C", "C", "C", "C", "C", "C", "C", "C", "C", "C", "C", "C", "C", "C", "C", "C", "C", "C", "C", "C", "C", "C", "C", "C", "C", "C", "C", "C", "C", "C", "C", "C", "C", "C", "C", "C", "C", "C", "C", "C", "C", "C", "C", "C", "C", "C", "C", "C", "C", "C", "C", "C", "C", "C", "C", "C", "C", "C", "C", "C", "C", "C", "C", "C", "C", "C", "C", "C", "C", "C", "C", "C", "C", "C", "C", "C", "C", "C", "C", "C", "C", "C", "C", "C", "C", "C", "C", "C", "C", "C", "C", "C", "C", "C", "C", "C", "C", "C", "C", "C", "C", "C", "C", "C", "C", "C", "C", "O", "O", "O", "O", "O", "O", "Nb", "Nb", "Au", "Au", "Au", "Au", "Nb", "Nb", "Au", "Au", "Au", "Au", "Nb", "Nb", "Au", "Au", "Au", "Au"], "cartesian_positions_angstrom": [[-5.036, 1.454, -16.396], [-1.26, 3.634, -16.395], [-3.779, 3.635, -14.84], [-7.555, 1.457, -14.841], [-6.294, 3.637, -14.839], [-2.517, 1.455, -14.84], [-5.036, 1.455, -13.144], [-1.259, 3.636, -13.143], [-1.254, 2.183, -11.928], [-6.3, 2.178, -11.928], [-5.035, 4.359, -11.932], [-2.522, 0.003, -11.93], [-3.774, 2.185, -11.932], [-7.554, 0.001, -11.925], [-6.294, 2.18, -10.54], [-5.035, 0.003, -10.544], [-1.258, 2.179, -10.539], [-0.001, 4.357, -10.536], [-2.517, 0.001, -10.541], [-3.777, 2.186, -10.543], [-0.0, 2.904, -10.023], [-1.258, 0.726, -10.02], [-5.037, 2.911, -10.024], [-6.295, 0.727, -10.024], [-2.516, 2.908, -10.024], [-3.776, 0.732, -10.026], [-1.257, 0.728, -8.477], [0.001, 2.908, -8.483], [-2.517, 2.906, -8.481], [-5.035, 2.91, -8.481], [-6.295, 0.727, -8.482], [-3.774, 0.727, -8.483], [-3.774, 3.634, -7.963], [-5.034, 1.454, -7.966], [-2.517, 1.454, -7.963], [-6.295, 3.635, -7.967], [-1.257, 3.634, -7.97], [0.002, 1.457, -7.967], [-3.777, 3.636, -6.422], [-1.26, 3.633, -6.427], [-6.294, 3.637, -6.426], [-5.035, 1.456, -6.422], [-2.52, 1.453, -6.422], [0.001, 1.455, -6.425], [-2.517, -0.0, -5.909], [-5.036, 4.363, -5.911], [-1.26, 2.18, -5.91], [-0.002, 4.361, -5.911], [-6.294, 2.184, -5.91], [-3.776, 2.183, -5.909], [0.001, 0.002, -4.369], [-1.256, 2.181, -4.368], [-2.517, -0.001, -4.368], [-5.037, 4.36, -4.37], [-3.777, 2.179, -4.368], [-6.297, 2.181, -4.369], [-3.777, 0.725, -3.854], [-5.037, 2.906, -3.856], [-1.259, 0.727, -3.855], [-2.517, 2.906, -3.855], [-6.293, 0.728, -3.854], [-7.553, 2.91, -3.854], [-3.777, 0.727, -2.313], [-5.036, 2.907, -2.313], [-1.259, 0.727, -2.313], [-2.518, 2.907, -2.313], [-6.294, 0.727, -2.313], [-7.553, 2.907, -2.313], [-2.518, 1.454, -1.799], [-3.777, 3.634, -1.799], [0.0, 1.454, -1.799], [-1.259, 3.634, -1.799], [-5.036, 1.454, -1.799], [-6.294, 3.634, -1.799], [-2.518, 1.454, -0.257], [-3.777, 3.634, -0.257], [0.0, 1.454, -0.257], [-1.259, 3.634, -0.257], [-5.036, 1.454, -0.257], [-6.294, 3.634, -0.257], [-1.259, 2.18, 0.257], [-2.518, 4.361, 0.257], [-6.294, 2.18, 0.257], [0.0, 4.361, 0.257], [-3.777, 2.18, 0.257], [-5.036, 4.361, 0.257], [-1.259, 2.18, 1.799], [-2.518, 4.361, 1.799], [-6.294, 2.18, 1.799], [0.0, 4.361, 1.799], [-3.777, 2.18, 1.799], [-5.036, 4.361, 1.799], [0.0, 2.907, 2.313], [-1.259, 0.727, 2.313], [-5.036, 2.907, 2.313], [-6.294, 0.727, 2.313], [-2.518, 2.907, 2.313], [-3.777, 0.727, 2.313], [-0.002, 2.905, 3.854], [-1.264, 0.724, 3.854], [-5.038, 2.904, 3.854], [-6.296, 0.725, 3.855], [-2.519, 2.905, 3.855], [-3.78, 0.725, 3.856], [-3.779, 3.631, 4.369], [-7.557, 1.45, 4.366], [-1.26, 3.632, 4.37], [-2.521, 1.452, 4.372], [-5.038, 1.452, 4.373], [-6.296, 3.632, 4.37], [-3.78, 3.631, 5.911], [-2.518, 1.454, 5.913], [0.001, 1.454, 5.907], [-1.261, 3.633, 5.912], [-5.034, 1.451, 5.914], [-6.299, 3.637, 5.912], [-1.257, 2.179, 6.424], [-2.521, 4.36, 6.42], [-6.293, 2.181, 6.422], [-7.558, 0.002, 6.429], [-5.037, 4.358, 6.426], [-3.776, 2.179, 6.428], [-1.257, 2.185, 7.966], [-2.516, 4.36, 7.962], [-6.294, 2.18, 7.964], [-7.553, 4.36, 7.972], [-5.034, 4.364, 7.967], [-3.777, 2.18, 7.971], [0.003, 2.906, 8.485], [-3.773, 0.726, 8.484], [-2.517, 2.908, 8.482], [-1.26, 0.73, 8.477], [-6.293, 0.728, 8.483], [-5.038, 2.91, 8.478], [-0.0, 2.906, 10.027], [-3.774, 0.725, 10.026], [-2.517, 2.908, 10.025], [-1.258, 0.726, 10.02], [-6.292, 0.731, 10.025], [-5.036, 2.91, 10.021], [-2.515, 1.454, 10.541], [-1.258, 3.636, 10.542], [-5.031, 1.457, 10.539], [-3.777, 3.632, 10.544], [-7.554, 1.451, 10.541], [-6.295, 3.637, 10.538], [-2.515, 1.454, 11.93], [-1.259, 3.633, 11.93], [-0.002, 1.456, 11.931], [-5.033, 1.454, 11.928], [-3.776, 3.638, 11.933], [-6.294, 3.635, 11.927], [-3.775, 2.182, 13.146], [0.001, 4.362, 13.145], [-6.294, 2.18, 14.842], [-2.518, 0.002, 14.842], [-5.033, -0.0, 14.843], [-1.256, 2.183, 14.842], [-3.775, 2.184, 16.398], [0.002, 0.003, 16.398], [-6.294, 2.183, 17.779], [-2.518, 0.002, 17.779], [-1.256, 2.183, 17.78], [-5.033, 0.003, 17.781], [0.001, 0.002, 19.257], [-3.775, 2.183, 19.257], [-6.294, 2.183, 20.734], [-2.518, 0.003, 20.734], [-1.256, 2.183, 20.735], [-5.033, 0.003, 20.736]]}}, {"contact_face": "(10-11)", "contact_strains_percent": [3.2, -6.5], "area_angstrom2": 43.9, "formula": "C160Au20Nb12O16", "electron_barrier_eV": 3.86, "hole_barrier_eV": 1.43, "interface_energy_J_per_m2": -2.97, "k_mesh": [6, 4, 1], "largest_force_eV_per_angstrom": 0.292, "relaxation_settled": true, "thickest_mixed_layer_angstrom": 0.0, "contact_atoms": 32, "contact_atoms_over_3.6_angstrom_from_the_semiconductors": 24, "structure_from_the_learned_potential": {"lattice_angstrom": [[0.0, 4.361, 0.0], [-10.071, 0.0, 0.0], [1.226, -1.455, 36.485]], "species": ["Au", "Au", "Nb", "Nb", "Au", "Au", "Au", "Au", "Nb", "Nb", "O", "O", "O", "O", "O", "O", "O", "O", "C", "C", "C", "C", "C", "C", "C", "C", "C", "C", "C", "C", "C", "C", "C", "C", "C", "C", "C", "C", "C", "C", "C", "C", "C", "C", "C", "C", "C", "C", "C", "C", "C", "C", "C", "C", "C", "C", "C", "C", "C", "C", "C", "C", "C", "C", "C", "C", "C", "C", "C", "C", "C", "C", "C", "C", "C", "C", "C", "C", "C", "C", "C", "C", "C", "C", "C", "C", "C", "C", "C", "C", "C", "C", "C", "C", "C", "C", "C", "C", "C", "C", "C", "C", "C", "C", "C", "C", "C", "C", "C", "C", "C", "C", "C", "C", "C", "C", "C", "C", "C", "C", "C", "C", "C", "C", "C", "C", "C", "C", "C", "C", "C", "C", "C", "C", "C", "C", "C", "C", "C", "C", "C", "C", "C", "C", "C", "C", "C", "C", "C", "C", "C", "C", "C", "C", "C", "C", "C", "C", "C", "C", "C", "C", "C", "C", "C", "C", "C", "C", "C", "C", "C", "C", "C", "C", "C", "C", "C", "C", "O", "O", "O", "O", "O", "O", "O", "O", "Nb", "Nb", "Au", "Au", "Au", "Au", "Nb", "Nb", "Au", "Au", "Au", "Au", "Nb", "Nb", "Au", "Au", "Au", "Au", "Nb", "Nb", "Au", "Au"], "cartesian_positions_angstrom": [[-1.567, 3.206, -16.198], [-6.574, 1.178, -16.247], [-8.496, 3.24, -15.82], [-3.484, 1.144, -15.785], [-0.406, 1.017, -15.12], [-5.498, 3.369, -15.074], [-8.005, 0.804, -13.93], [-3.003, 3.561, -13.906], [-5.03, 1.375, -13.077], [-10.049, 2.985, -13.085], [-1.234, 2.19, -11.948], [-6.276, 2.169, -11.931], [-2.466, 0.083, -11.94], [-7.518, 4.278, -11.941], [-3.778, 2.157, -11.92], [-8.811, 2.194, -11.927], [-10.073, 0.045, -11.9], [-5.034, 4.315, -11.891], [-7.56, 0.01, -10.601], [-2.523, -0.002, -10.602], [-1.26, 2.181, -10.537], [-6.304, 2.184, -10.522], [-8.816, 2.187, -10.519], [-3.779, 2.171, -10.514], [-0.009, 0.013, -10.506], [-5.044, 4.354, -10.499], [-2.523, 2.904, -10.039], [-1.266, 0.73, -10.019], [-8.818, 0.734, -10.021], [-7.563, 2.914, -10.021], [-6.303, 0.728, -10.012], [-3.781, 0.718, -10.01], [-0.007, 2.914, -10.011], [-5.04, 2.906, -10.004], [-1.265, 0.728, -8.483], [-2.516, 2.909, -8.49], [-8.815, 0.728, -8.484], [-3.779, 0.721, -8.475], [-6.308, 0.73, -8.477], [-7.556, 2.914, -8.479], [0.002, 2.91, -8.479], [-5.042, 2.904, -8.469], [-1.258, 3.634, -7.969], [-0.004, 1.457, -7.966], [-8.816, 3.638, -7.963], [-7.564, 1.458, -7.962], [-2.521, 1.454, -7.966], [-6.3, 3.638, -7.961], [-3.776, 3.628, -7.962], [-5.042, 1.449, -7.957], [-1.261, 3.632, -6.428], [-0.005, 1.454, -6.425], [-8.811, 3.633, -6.425], [-7.556, 1.455, -6.421], [-2.521, 1.454, -6.424], [-6.297, 3.632, -6.421], [-5.036, 1.451, -6.417], [-3.775, 3.63, -6.421], [-7.555, 4.36, -5.908], [-8.817, 2.18, -5.908], [-3.777, 2.178, -5.905], [-6.297, 2.179, -5.903], [-5.036, 4.358, -5.907], [-2.518, -0.0, -5.909], [-0.001, -0.001, -5.91], [-1.264, 2.179, -5.908], [-6.296, 2.18, -4.362], [-7.555, -0.005, -4.37], [-3.773, 2.18, -4.366], [-8.815, 2.178, -4.367], [-2.515, 4.363, -4.368], [-5.034, -0.006, -4.367], [-1.26, 2.184, -4.369], [-10.07, 4.357, -4.368], [-3.776, 0.724, -3.855], [-5.034, 2.904, -3.851], [-1.256, 0.728, -3.857], [-2.517, 2.911, -3.853], [-8.812, 0.722, -3.854], [-0.001, 2.906, -3.851], [-6.296, 0.721, -3.858], [-7.558, 2.906, -3.852], [-3.777, 0.727, -2.313], [-5.036, 2.907, -2.313], [-1.259, 0.727, -2.313], [-2.518, 2.907, -2.313], [-8.812, 0.727, -2.313], [0.0, 2.907, -2.313], [-6.294, 0.727, -2.313], [-7.553, 2.907, -2.313], [-2.518, 1.454, -1.799], [-3.777, 3.634, -1.799], [0.0, 1.454, -1.799], [-1.259, 3.634, -1.799], [-7.553, 1.454, -1.799], [-8.812, 3.634, -1.799], [-5.036, 1.454, -1.799], [-6.294, 3.634, -1.799], [-2.518, 1.454, -0.257], [-3.777, 3.634, -0.257], [0.0, 1.454, -0.257], [-1.259, 3.634, -0.257], [-7.553, 1.454, -0.257], [-8.812, 3.634, -0.257], [-5.036, 1.454, -0.257], [-6.294, 3.634, -0.257], [-1.259, 2.18, 0.257], [-2.518, 4.361, 0.257], [-8.812, 2.18, 0.257], [0.0, 4.361, 0.257], [-6.294, 2.18, 0.257], [-7.553, 4.361, 0.257], [-3.777, 2.18, 0.257], [-5.036, 4.361, 0.257], [-1.259, 2.18, 1.799], [-2.518, 4.361, 1.799], [-8.812, 2.18, 1.799], [0.0, 4.361, 1.799], [-6.294, 2.18, 1.799], [-7.553, 4.361, 1.799], [-3.777, 2.18, 1.799], [-5.036, 4.361, 1.799], [0.0, 2.907, 2.313], [-1.259, 0.727, 2.313], [-7.553, 2.907, 2.313], [-8.812, 0.727, 2.313], [-5.036, 2.907, 2.313], [-6.294, 0.727, 2.313], [-2.518, 2.907, 2.313], [-3.777, 0.727, 2.313], [-0.003, 2.907, 3.854], [-1.259, 0.723, 3.856], [-7.552, 2.91, 3.857], [-8.808, 0.727, 3.853], [-5.033, 2.905, 3.854], [-6.293, 0.726, 3.854], [-2.52, 2.909, 3.851], [-3.772, 0.727, 3.856], [-3.777, 3.633, 4.368], [-7.551, 1.455, 4.367], [-6.291, 3.634, 4.368], [-2.515, 1.457, 4.368], [-5.034, 1.452, 4.366], [-10.068, 1.452, 4.364], [-8.815, 3.634, 4.367], [-1.262, 3.631, 4.367], [-6.29, 3.635, 5.906], [-3.782, 3.634, 5.907], [-5.033, 1.451, 5.905], [-7.553, 1.458, 5.908], [-2.52, 1.449, 5.907], [-8.811, 3.629, 5.908], [-1.265, 3.634, 5.902], [-10.073, 1.448, 5.906], [-6.291, 2.183, 6.417], [-1.261, 2.18, 6.41], [-2.527, 4.357, 6.426], [-7.554, 0.002, 6.417], [-10.07, 4.353, 6.419], [-5.033, 4.362, 6.429], [-3.778, 2.178, 6.421], [-8.816, 2.175, 6.427], [-6.289, 2.183, 7.956], [-1.262, 2.175, 7.946], [-7.551, 0.007, 7.957], [-10.063, 4.358, 7.957], [-5.03, 4.362, 7.967], [-2.519, -0.003, 7.967], [-3.782, 2.178, 7.963], [-8.816, 2.186, 7.976], [-1.25, 0.715, 8.434], [-6.289, 0.735, 8.443], [-2.524, 2.9, 8.454], [-7.557, 2.914, 8.454], [-5.031, 2.909, 8.477], [-0.006, 2.909, 8.473], [-3.774, 0.726, 8.542], [-8.808, 0.732, 8.538], [-1.252, 0.682, 9.823], [-6.296, 0.765, 9.835], [-8.86, 0.636, 9.872], [-3.828, 0.814, 9.876], [-2.526, 2.874, 9.86], [-7.548, 2.925, 9.86], [-5.058, 2.906, 9.886], [-0.023, 2.907, 9.881], [-6.306, 3.706, 11.021], [-1.269, 2.096, 11.017], [-3.271, 4.293, 11.85], [-8.351, 1.525, 11.875], [-5.859, 1.736, 13.045], [-0.761, 4.092, 13.003], [-7.84, 3.956, 13.759], [-2.783, 1.869, 13.728], [-4.706, 3.927, 14.144], [-9.769, 1.901, 14.198], [-2.324, 4.018, 15.52], [-7.394, 1.805, 15.566], [-4.212, 1.812, 15.994], [-9.262, 4.022, 16.039], [-1.168, 1.831, 16.532], [-6.172, 3.994, 16.48], [-3.87, 4.009, 17.897], [-8.936, 1.816, 17.95], [-5.841, 1.84, 18.389], [-0.824, 3.993, 18.44], [-2.712, 1.837, 18.899], [-7.71, 3.99, 18.852]]}, "structure_relaxed_in_r2scan": {"lattice_angstrom": [[0.0, 4.361, 0.0], [-10.071, 0.0, 0.0], [0.864, -1.435, 36.534]], "species": ["Au", "Au", "Nb", "Nb", "Au", "Au", "Au", "Au", "Nb", "Nb", "O", "O", "O", "O", "O", "O", "O", "O", "C", "C", "C", "C", "C", "C", "C", "C", "C", "C", "C", "C", "C", "C", "C", "C", "C", "C", "C", "C", "C", "C", "C", "C", "C", "C", "C", "C", "C", "C", "C", "C", "C", "C", "C", "C", "C", "C", "C", "C", "C", "C", "C", "C", "C", "C", "C", "C", "C", "C", "C", "C", "C", "C", "C", "C", "C", "C", "C", "C", "C", "C", "C", "C", "C", "C", "C", "C", "C", "C", "C", "C", "C", "C", "C", "C", "C", "C", "C", "C", "C", "C", "C", "C", "C", "C", "C", "C", "C", "C", "C", "C", "C", "C", "C", "C", "C", "C", "C", "C", "C", "C", "C", "C", "C", "C", "C", "C", "C", "C", "C", "C", "C", "C", "C", "C", "C", "C", "C", "C", "C", "C", "C", "C", "C", "C", "C", "C", "C", "C", "C", "C", "C", "C", "C", "C", "C", "C", "C", "C", "C", "C", "C", "C", "C", "C", "C", "C", "C", "C", "C", "C", "C", "C", "C", "C", "C", "C", "C", "C", "O", "O", "O", "O", "O", "O", "O", "O", "Nb", "Nb", "Au", "Au", "Au", "Au", "Nb", "Nb", "Au", "Au", "Au", "Au", "Nb", "Nb", "Au", "Au", "Au", "Au", "Nb", "Nb", "Au", "Au"], "cartesian_positions_angstrom": [[-1.384, 3.226, -16.178], [-6.399, 1.135, -16.225], [-8.234, 3.224, -15.899], [-3.214, 1.135, -15.865], [-0.208, 1.021, -15.163], [-5.288, 3.339, -15.133], [-7.858, 0.782, -13.915], [-2.856, 3.572, -13.886], [-5.026, 1.397, -13.08], [-10.045, 2.956, -13.102], [-1.226, 2.182, -11.954], [-6.276, 2.17, -11.938], [-2.462, 0.092, -11.937], [-7.516, 4.265, -11.941], [-3.785, 2.172, -11.918], [-8.808, 2.184, -11.931], [-10.058, 0.03, -11.921], [-5.031, 4.33, -11.9], [-7.553, 0.006, -10.602], [-2.515, -0.004, -10.598], [-1.254, 2.176, -10.542], [-6.293, 2.182, -10.529], [-8.81, 2.182, -10.528], [-3.773, 2.177, -10.516], [0.002, 0.003, -10.523], [-5.032, 4.358, -10.506], [-2.512, 2.906, -10.038], [-1.257, 0.725, -10.025], [-8.81, 0.728, -10.029], [-7.554, 2.911, -10.03], [-6.297, 0.726, -10.022], [-3.77, 0.722, -10.015], [0.002, 2.908, -10.015], [-5.037, 2.908, -10.01], [-1.258, 0.728, -8.48], [-2.518, 2.91, -8.489], [-8.81, 0.727, -8.484], [-3.774, 0.73, -8.478], [-6.298, 0.726, -8.481], [-7.547, 2.91, -8.484], [0.001, 2.91, -8.478], [-5.031, 2.899, -8.471], [-1.259, 3.632, -7.97], [0.001, 1.456, -7.965], [-8.808, 3.634, -7.968], [-7.554, 1.456, -7.966], [-2.515, 1.458, -7.969], [-6.289, 3.633, -7.967], [-3.775, 3.637, -7.967], [-5.04, 1.447, -7.96], [-1.259, 3.635, -6.426], [0.002, 1.451, -6.423], [-8.808, 3.638, -6.424], [-7.558, 1.456, -6.423], [-2.515, 1.458, -6.426], [-6.295, 3.635, -6.425], [-5.038, 1.455, -6.421], [-3.775, 3.634, -6.423], [-7.551, 4.363, -5.909], [-8.815, 2.185, -5.909], [-3.777, 2.18, -5.911], [-6.299, 2.182, -5.91], [-5.036, 4.362, -5.912], [-2.516, 0.004, -5.912], [0.0, -0.002, -5.909], [-1.256, 2.181, -5.913], [-6.295, 2.182, -4.367], [-7.552, 0.001, -4.369], [-3.777, 2.181, -4.37], [-8.811, 2.183, -4.368], [-2.517, 4.362, -4.369], [-5.035, -0.001, -4.371], [-1.257, 2.182, -4.371], [-10.068, 4.362, -4.367], [-3.777, 0.728, -3.855], [-5.035, 2.908, -3.854], [-1.258, 0.728, -3.857], [-2.517, 2.908, -3.856], [-8.809, 0.728, -3.855], [0.0, 2.909, -3.854], [-6.294, 0.727, -3.856], [-7.554, 2.91, -3.853], [-3.777, 0.727, -2.313], [-5.036, 2.907, -2.313], [-1.259, 0.727, -2.313], [-2.518, 2.907, -2.313], [-8.812, 0.727, -2.313], [0.0, 2.907, -2.313], [-6.294, 0.727, -2.313], [-7.553, 2.907, -2.313], [-2.518, 1.454, -1.799], [-3.777, 3.634, -1.799], [0.0, 1.454, -1.799], [-1.259, 3.634, -1.799], [-7.553, 1.454, -1.799], [-8.812, 3.634, -1.799], [-5.036, 1.454, -1.799], [-6.294, 3.634, -1.799], [-2.518, 1.454, -0.257], [-3.777, 3.634, -0.257], [0.0, 1.454, -0.257], [-1.259, 3.634, -0.257], [-7.553, 1.454, -0.257], [-8.812, 3.634, -0.257], [-5.036, 1.454, -0.257], [-6.294, 3.634, -0.257], [-1.259, 2.18, 0.257], [-2.518, 4.361, 0.257], [-8.812, 2.18, 0.257], [0.0, 4.361, 0.257], [-6.294, 2.18, 0.257], [-7.553, 4.361, 0.257], [-3.777, 2.18, 0.257], [-5.036, 4.361, 0.257], [-1.259, 2.18, 1.799], [-2.518, 4.361, 1.799], [-8.812, 2.18, 1.799], [0.0, 4.361, 1.799], [-6.294, 2.18, 1.799], [-7.553, 4.361, 1.799], [-3.777, 2.18, 1.799], [-5.036, 4.361, 1.799], [0.0, 2.907, 2.313], [-1.259, 0.727, 2.313], [-7.553, 2.907, 2.313], [-8.812, 0.727, 2.313], [-5.036, 2.907, 2.313], [-6.294, 0.727, 2.313], [-2.518, 2.907, 2.313], [-3.777, 0.727, 2.313], [-0.004, 2.909, 3.855], [-1.259, 0.727, 3.856], [-7.555, 2.904, 3.856], [-8.813, 0.725, 3.856], [-5.038, 2.909, 3.855], [-6.292, 0.727, 3.855], [-2.52, 2.909, 3.855], [-3.775, 0.728, 3.856], [-3.78, 3.634, 4.37], [-7.553, 1.45, 4.372], [-6.298, 3.634, 4.37], [-2.517, 1.456, 4.371], [-5.034, 1.455, 4.37], [-10.071, 1.454, 4.37], [-8.815, 3.632, 4.37], [-1.262, 3.635, 4.371], [-6.296, 3.633, 5.91], [-3.779, 3.634, 5.912], [-5.036, 1.452, 5.913], [-7.556, 1.454, 5.914], [-2.52, 1.453, 5.914], [-8.814, 3.63, 5.912], [-1.262, 3.634, 5.911], [-10.068, 1.454, 5.913], [-6.296, 2.181, 6.422], [-1.258, 2.18, 6.42], [-2.523, 4.36, 6.426], [-7.557, -0.0, 6.422], [-10.072, 4.358, 6.424], [-5.037, 4.358, 6.426], [-3.779, 2.18, 6.427], [-8.812, 2.18, 6.436], [-6.296, 2.179, 7.963], [-1.259, 2.175, 7.959], [-7.556, 0.008, 7.961], [-10.068, 4.362, 7.968], [-5.033, 4.36, 7.968], [-2.52, -0.002, 7.97], [-3.779, 2.179, 7.973], [-8.813, 2.184, 7.985], [-1.26, 0.718, 8.464], [-6.296, 0.729, 8.458], [-2.519, 2.903, 8.467], [-7.557, 2.916, 8.467], [-5.038, 2.906, 8.476], [-0.003, 2.911, 8.486], [-3.776, 0.722, 8.542], [-8.813, 0.732, 8.544], [-1.259, 0.697, 9.858], [-6.306, 0.76, 9.854], [-8.859, 0.642, 9.882], [-3.82, 0.817, 9.883], [-2.517, 2.894, 9.87], [-7.546, 2.916, 9.87], [-5.061, 2.914, 9.886], [-0.025, 2.908, 9.897], [-6.306, 3.688, 11.027], [-1.27, 2.128, 11.045], [-3.398, 4.28, 11.843], [-8.468, 1.481, 11.865], [-6.032, 1.774, 13.103], [-0.945, 4.093, 13.071], [-8.069, 3.97, 13.86], [-3.027, 1.882, 13.808], [-4.862, 3.977, 14.143], [-9.906, 1.887, 14.178], [-2.52, 4.039, 15.581], [-7.579, 1.811, 15.634], [-4.405, 1.839, 16.014], [-9.46, 4.014, 16.056], [-1.315, 1.852, 16.522], [-6.321, 3.998, 16.492], [-4.047, 4.034, 17.965], [-9.118, 1.82, 18.007], [-5.972, 1.832, 18.437], [-0.955, 4.019, 18.472], [-2.842, 1.859, 18.896], [-7.856, 3.993, 18.855]]}}], "notes_on_the_results": {"notes": ["the search could add or remove atoms at the chemical potentials given, as if from a reservoir, and the interface energy includes what that gained; had the two crystals been their only source, with pure elements left over, the same cells would give −3.90 J/m², or less if those elements reacted in turn"]}, "run_times": ["structure search with the learned potential PET-MAD, 2 runs (170 to 208 atoms): 1,122 to 1,250 s each on 16 vCPUs (AMD EPYC, Intel Xeon).", "r²SCAN relaxation in our DFT code, 2 runs (170 to 208 atoms): 397 to 626 s each on 16 vCPUs (Intel Xeon).", "r²SCAN single point in our DFT code, 2 runs (170 to 208 atoms): 231 to 862 s each on 16 vCPUs (AMD EPYC, Intel Xeon)."]}